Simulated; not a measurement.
{"material": "amorphous Ni₅₀B₄₀Mo₁₀", "nominal_atomic_percent": {"B": 40.0, "Mo": 10.0, "Ni": 50.0}, "how_its_cells_were_made": "The learned potential PET-MAD-S 1.6 cooled 6 melts of about 100 atoms (starting temperature 2700 to 3000 K) at 74 to 84 K/ps, with its pressure corrected to DFT's, to 45% of their starting temperature, and then to 300 K in a few ps. VASP, in r²SCAN at one k-point, without spin, then relaxed each glass's atoms and volume at 0 K. So fast a quench leaves more disorder than a real glass has, and the composition may really crystallise or unmix.", "cell": "Number 3 of 6. One cell's values scatter about the glass's.", "atoms_in_the_cell": {"B": 40, "Mo": 10, "Ni": 50}, "structure": {"method": "A learned potential's quench, relaxed in r²SCAN by VASP.", "cubic_cell_side_angstrom": 9.7, "positions_angstrom": {"B": [[4.88, 7.95, 4.57], [3.22, 9.33, 2.31], [0.99, 9.01, 8.36], [8.83, 1.52, 4.69], [0.81, 7.74, 4.16], [5.95, 7.83, 2.96], [8.13, 7.24, 0.91], [7.55, 5.23, 3.74], [8.4, 3.51, 2.08], [4.11, 0.14, 9.08], [6.7, 8.02, 9.48], [1.92, 4.22, 4.36], [5.71, 0.9, 1.5], [4.89, 4.87, 5.33], [8.88, 4.01, 6.14], [7.67, 0.52, 7.47], [6.12, 4.73, 0.23], [1.97, 8.01, 2.77], [2.88, 4.13, 7.77], [3.67, 1.56, 5.83], [9.59, 1.28, 0.94], [9.22, 7.92, 5.47], [5.98, 4.05, 4.07], [8.93, 0.1, 2.01], [1.95, 7.51, 8.04], [4.8, 1.37, 4.54], [3.62, 3.1, 1.78], [0.84, 1.05, 4.39], [7.84, 6.82, 6.08], [7.74, 0.15, 5.7], [7.37, 3.36, 0.43], [8.17, 7.06, 8.83], [1.94, 1.32, 5.68], [3.86, 6.7, 0.64], [6.39, 1.78, 7.59], [1.04, 5.01, 0.72], [1.64, 2.14, 1.43], [0.43, 4.81, 8.78], [5.43, 4.92, 7.01], [3.88, 7.85, 6.14]], "Mo": [[2.35, 8.42, 0.36], [2.79, 1.98, 3.66], [2.83, 9.58, 7.31], [8.81, 9.2, 9.46], [4.29, 2.13, 8.07], [4.48, 7.67, 8.37], [2.86, 9.13, 4.61], [5.45, 0.1, 6.25], [0.15, 0.26, 6.47], [9.43, 5.79, 4.83]], "Ni": [[5.4, 2.77, 0.52], [3.57, 5.82, 6.68], [0.3, 6.75, 9.64], [2.19, 6.16, 4.07], [3.9, 4.38, 3.64], [3.94, 7.41, 2.71], [7.01, 8.22, 4.76], [3.21, 3.61, 5.8], [9.54, 3.21, 7.82], [1.74, 7.41, 6.07], [7.1, 9.01, 1.8], [7.53, 1.72, 1.63], [4.28, 4.94, 1.43], [1.3, 1.15, 9.29], [4.5, 4.8, 8.75], [6.65, 4.38, 2.15], [5.66, 6.06, 3.81], [8.64, 5.44, 7.49], [0.02, 3.29, 0.6], [9.7, 2.16, 2.84], [2.53, 3.42, 0.0], [5.65, 6.84, 6.16], [7.06, 4.89, 5.73], [5.95, 6.68, 1.11], [5.28, 2.43, 2.9], [6.64, 3.69, 8.14], [0.08, 7.91, 2.09], [1.91, 2.39, 7.35], [7.25, 8.26, 7.39], [2.12, 6.29, 1.66], [8.1, 1.88, 8.94], [9.58, 7.59, 7.44], [8.16, 5.2, 0.22], [0.61, 2.98, 5.22], [6.48, 6.11, 8.41], [7.9, 2.23, 6.31], [6.17, 0.26, 8.97], [1.27, 4.92, 6.81], [1.32, 0.28, 2.35], [7.94, 3.32, 4.06], [1.84, 4.02, 2.33], [3.49, 1.22, 1.03], [5.02, 9.61, 3.23], [9.39, 5.17, 2.36], [9.07, 9.3, 3.98], [2.39, 5.82, 8.95], [6.92, 1.05, 4.14], [7.76, 6.91, 2.85], [4.85, 8.85, 0.95], [5.57, 2.85, 5.77]]}}, "density": {"method": "The volume that VASP's r²SCAN gave after the learned potential's quench.", "known_error": "Against 31 measured amorphous metals it was 3% high on average, and its root-mean-square error in a change was 9%.", "g_per_cm3": 7.87}, "resistivity": {"method": "Calculated by the Kubo–Greenwood formula, in r²SCAN without spin, by our plane-wave PAW DFT code, at 500 eV on a shifted 3×3×3 mesh. The formula's delta function is broadened to a half-width of 0.1 eV at 1/e of its height. The conductivity is averaged over the axes. The structure is VASP's relaxed one, with no thermal motion, so the temperature enters only by the Fermi function. Spin–orbit coupling, localisation beyond the cell, and a real sample's impurities, voids and surfaces are left out.", "known_error": "It narrowly missed our bar on 93 measured amorphous metals with under 40% of Mn, Fe and Co. It was about 10% low on average, and the root-mean-square error of the logarithm was 26% (32% among films), against 53% for one constant. By a split made afterwards, the 71 that are based on transition metals give 21% against 28%, with 83% of clearly different pairs in the right order, where our bar is 85%. All ten that measure over 300 µΩ cm came out at 0.4 to 0.7 of that. Only one of the 93 held nitrogen, and none was a boride or phosphide of an early transition metal.", "at_300_k_microohm_cm": 178.0, "at_other_broadenings_microohm_cm": {"0.05 eV": 189.0, "0.2 eV": 179.0, "0.4 eV": 171.0}, "notes_on_the_results": {"cautions": ["Among the checked alloys that were calculated at 100 to 200 µΩ cm, one constant did as well as this method (22%), so a small difference from another such alloy may not be real."]}}, "density_of_states": {"method": "Our sums over the same levels, in r²SCAN without spin, by our plane-wave PAW DFT code, each broadened by exp(−x²/s²) with s = 0.15 eV, and counting both spins.", "known_error": "It wasn't checked against measurements. A measured Sommerfeld coefficient is larger than the bare one, by the electrons' coupling to vibrations and spins.", "at_the_fermi_level_per_ev_and_atom": 0.46}, "run_times": ["r²SCAN ground state and Kubo–Greenwood sums in our DFT code (100 atoms): 102 s on 16 vCPUs (AMD EPYC)."]}